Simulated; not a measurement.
{"formula": "Hf4TaFe5", "space_group": "P4/mmm", "property": "Bader charges", "method": {"name": "r²SCAN, with Bader's analysis of the density", "program": "our DFT code", "known_error": "In our tests on over 100 crystals, our DFT code's and VASP's mean charges of an element differed by 0.01 e in the median, and by about 0.3 e at most, in perchlorates, where our DFT code's match a calculation with all the electrons."}, "notes": ["Sites are numbered by element in the order of the structure's list, and are given only where an element's atoms differ by 0.05 e or more.", "A Bader charge is not an oxidation state: in a salt it's usually smaller, and in an alloy it also counts how the atoms share the space.", "Our own script averages the atoms' charges, and gives any maximum of the density on a bond between two like atoms of a non-metal or metalloid to those atoms.", "Electrons between the atoms, as in an electride, count as an atom's unless the density has a maximum there.", "The values leave out spin–orbit coupling.", "The remaining notes are on the crystal's structure and ground state.", "r²SCAN puts the magnetic metals Cr, Fe and Co too low in energy beside many of their compounds, so one that has been made can seem unstable, most of all where that element is among its competing phases.", "r²SCAN can give a metal moments that are too large, or that the real one lacks, and can choose the wrong order."], "caution": "The crystal's structure or ground state is in some doubt; see the notes after the results.", "structure": {"cell": {"a": 3.11, "c": 15.724}, "sites": [["Hf", "2g", 0, 0, 0.1992], ["Hf", "2g", 0, 0, 0.3996], ["Ta", "1a", 0, 0, 0], ["Fe", "1d", 0.5, 0.5, 0.5], ["Fe", "2h", 0.5, 0.5, 0.0933], ["Fe", "2h", 0.5, 0.5, 0.2978]], "relaxed_in": "r²SCAN", "starting_structure": "a calculated one from the Alexandria database"}, "values": {"mean_charges_e": {"Hf": 1.27, "Ta": 0.82, "Fe": -1.18}, "charges_of_unlike_sites_e": {"Fe1": -1.28, "Fe2": -1.01, "Fe3": -1.29}, "mean_basin_volumes_Å3": {"Hf": 13.8, "Ta": 15.0, "Fe": 16.3}}, "ground_state": {"method": "r²SCAN", "program": "our DFT code", "energy_above_hull_meV_per_atom": 77, "magnetic_order": "antiferromagnetic"}, "notes_on_the_results": {"notes": ["The remaining notes are on the crystal's structure and ground state.", "In its magnetic order, a distortion strains the crystal by up to 0.8%, which is averaged out in the structure that is given."]}, "run_times": {"this_property": ["Our DFT code, r²SCAN single point with Bader charges (20 atoms, 288 k-points, spin-polarised): 3.8 min on 16 vCPUs (AMD EPYC)."]}}